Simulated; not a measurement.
{"material": "amorphous Nb₀.₆Zr₀.₄O₂.₃ on 4H-SiC", "family": "amorphous insulators on GaN and silicon carbide", "design": {"channel": "4H-SiC", "host": "Nb", "guest": "Zr", "share": 0.4, "nitrogen": 0}, "what": "one cell of amorphous Nb₀.₆Zr₀.₄O₂.₃", "formula": "Nb18Zr12O69", "method": "Quenched from the melt with the learned potential PET-MAD, which also gave the vibrations, and relaxed with its cell in r²SCAN (our DFT code). The gap with vibrations is from one snapshot, so its difference from the gap at rest is noisy. A gap is at Γ. It passes over one filled level for every 20 anions, and up to as many empty ones that are spread over fewer than ten atoms. The number of empty levels that are passed over is 1 in r²SCAN, 1 in HSE06, and in dielectric-dependent PBE0 1 at rest and 0 in the snapshot. So those four gaps may not all end on the same level. With no empty level passed over in each, and the same filled ones, the gaps would be 3.33, 4.36, 4.90 and 4.72 eV. Our DFT code is version 0.2.0, and VASP is version 6.6.1, in our patched build r10. PET-MAD gives forces in two ways, as the gradient of its energy and by a quicker direct prediction, which needn't agree with it. This cell was quenched with the gradient, and the glasses in the method's own check against measurements with the direct forces. The optical permittivity is from r²SCAN in VASP.", "check_against_measurements": {"summary": "Barriers for holes were compared with 18 photoemission values from three groups, mostly of simple oxides on GaN. A change of insulator within one group's values was 0.63 eV off, against 1.03 eV for predicting no change, but among the metal oxides alone it was hardly better than predicting no change. Barriers for electrons failed the same check (1.6 eV off, no better than no change), and oxynitrides, the interface's own dipole and the other properties are unchecked.", "properties": {"barrier for holes": {"bar": "missed, with an error in a change of 0.63 eV, where 0.5 was allowed and predicting no change gives 1.03", "least_change_taken_as_resolved": "0.65 eV"}}, "failed": {"barrier for electrons": "an error in a change of 1.63 eV, against a bar of 0.50 and 1.60 for predicting no change"}}, "known_limit": "Against 12 measured cases on GaN and SiC, ten of this method's conduction edges were within about 0.8 eV, as often high as low. MgO's was about 3 eV too low, and that of an oxide of Al and Ti 1.5 eV too high. So a change in the barrier for electrons between insulators was no better than predicting none.", "caveats": ["By our own rule, a cell is partly crystallised if its cations' strongest Bragg peak is over half a perfect crystal's. Glassy ones have 0.15 to 0.4 of it, and some lie between.", "The hybrid's gaps of these glasses can miss those of real films by about 2 eV either way. Silica's is 9.9 eV against a measured 8.9 (Afanas'ev and Stesmans, 2000), and MgO's barriers on GaN are 2.3 eV for holes and 0.1 for electrons, against a measured 1.2 and 2.8 (Supardan and colleagues, 2019)."], "quench_ps": 14.1, "partly_crystallised": false, "density_g_cm3": 4.512, "optical_permittivity_zz": 4.443, "gap_ev": {"r2scan": 3.543, "hse06": 4.579, "dielectric_dependent_pbe0": 5.119, "dielectric_dependent_pbe0_with_vibrations": 4.725}, "cations": {"Nb": {"anions_around": 5.611, "median_bond_angstrom": 1.958}, "Zr": {"anions_around": 6.083, "median_bond_angstrom": 2.108}}, "largest_force_left_ev_angstrom": 0.024, "structure_from_learned_potential": {"lattice_angstrom": [[11.357, 0.0, 0.0], [0.0, 11.357, 0.0], [0.0, 0.0, 11.357]], "sites_fractional": [["O", 0.1856, 0.7936, 0.8301], ["Zr", 0.3525, 0.5574, 0.0011], ["O", 0.3692, 0.7523, 0.7023], ["O", 0.6863, 0.1128, 0.3073], ["Zr", 0.2196, 0.4542, 0.2642], ["O", 0.9066, 0.1285, 0.7986], ["O", 0.8109, 0.7641, 0.5045], ["Zr", 0.264, 0.4037, 0.5599], ["O", 0.9494, 0.6593, 0.9288], ["O", 0.3053, 0.186, 0.2671], ["Nb", 0.7504, 0.8277, 0.3562], ["O", 0.2721, 0.59, 0.5696], ["O", 0.1082, 0.3446, 0.1934], ["O", 0.2295, 0.9627, 0.0027], ["O", 0.403, 0.2913, 0.5624], ["Nb", 0.1822, 0.7016, 0.472], ["Nb", 0.6188, 0.1377, 0.1522], ["Nb", 0.0454, 0.1684, 0.7097], ["O", 0.6028, 0.8624, 0.3987], ["Nb", 0.2312, 0.6555, 0.7524], ["O", 0.0459, 0.8136, 0.4596], ["O", 0.2995, 0.8072, 0.4507], ["O", 0.7652, 0.6704, 0.295], ["Nb", 0.1505, 0.4044, 0.8796], ["O", 0.0153, 0.1415, 0.0877], ["O", 0.5294, 0.0107, 0.122], ["O", 0.1998, 0.0766, 0.7461], ["O", 0.8365, 0.3023, 0.9822], ["O", 0.2854, 0.3829, 0.9583], ["O", 0.4184, 0.0359, 0.447], ["O", 0.8693, 0.3431, 0.2127], ["O", 0.5248, 0.4548, 0.6677], ["Nb", 0.0485, 0.6287, 0.0659], ["O", 0.1373, 0.3915, 0.4304], ["O", 0.1883, 0.2537, 0.6201], ["O", 0.9356, 0.9257, 0.0045], ["O", 0.6923, 0.4625, 0.1263], ["O", 0.0944, 0.2547, 0.855], ["O", 0.1084, 0.0001, 0.274], ["O", 0.1786, 0.6126, 0.3393], ["Zr", 0.0296, 0.9866, 0.4382], ["Nb", 0.49, 0.412, 0.2882], ["Nb", 0.9336, 0.6877, 0.592], ["O", 0.3965, 0.72, 0.0489], ["O", 0.4855, 0.1534, 0.704], ["O", 0.379, 0.577, 0.8163], ["Zr", 0.3927, 0.8921, 0.0634], ["O", 0.935, 0.5705, 0.1733], ["Nb", 0.8092, 0.6577, 0.8419], ["Zr", 0.2903, 0.9308, 0.8066], ["O", 0.7582, 0.5096, 0.8921], ["O", 0.3933, 0.473, 0.1701], ["O", 0.3259, 0.9247, 0.2235], ["O", 0.1815, 0.4694, 0.7231], ["O", 0.7554, 0.0479, 0.591], ["O", 0.8695, 0.5796, 0.6959], ["O", 0.0992, 0.7085, 0.6433], ["Zr", 0.4602, 0.8593, 0.5331], ["Nb", 0.6588, 0.4071, 0.9771], ["O", 0.6395, 0.6674, 0.7647], ["O", 0.8586, 0.7969, 0.7322], ["O", 0.584, 0.881, 0.6549], ["Nb", 0.2933, 0.0462, 0.3305], ["O", 0.6664, 0.2907, 0.7937], ["O", 0.7158, 0.9931, 0.8731], ["O", 0.6614, 0.2517, 0.5248], ["O", 0.6108, 0.2416, 0.0141], ["Nb", 0.7656, 0.134, 0.4507], ["O", 0.9908, 0.5676, 0.4974], ["O", 0.3598, 0.428, 0.391], ["O", 0.4329, 0.935, 0.8996], ["O", 0.7596, 0.0869, 0.0686], ["O", 0.5118, 0.6803, 0.5427], ["O", 0.6151, 0.498, 0.3308], ["Zr", 0.3209, 0.1256, 0.6006], ["O", 0.5369, 0.2655, 0.2368], ["Nb", 0.9749, 0.3007, 0.0987], ["O", 0.8233, 0.4456, 0.4065], ["Zr", 0.9688, 0.3782, 0.4837], ["O", 0.1966, 0.5615, 0.12], ["O", 0.1803, 0.5914, 0.9115], ["O", 0.8512, 0.9709, 0.3912], ["O", 0.9679, 0.3058, 0.6392], ["O", 0.7371, 0.771, 0.952], ["Zr", 0.0864, 0.9707, 0.0994], ["Nb", 0.5043, 0.6217, 0.6931], ["Zr", 0.7667, 0.1724, 0.8916], ["Nb", 0.7914, 0.5085, 0.2609], ["O", 0.0741, 0.7801, 0.1135], ["Nb", 0.7804, 0.9127, 0.0275], ["O", 0.5179, 0.4761, 0.9625], ["O", 0.0054, 0.048, 0.6023], ["O", 0.7574, 0.8748, 0.1857], ["O", 0.3585, 0.9585, 0.6448], ["O", 0.1939, 0.0651, 0.4728], ["Nb", 0.5618, 0.286, 0.6562], ["O", 0.9092, 0.2053, 0.4278], ["Zr", 0.7343, 0.9225, 0.7104], ["O", 0.03, 0.4369, 0.995]]}, "structure_after_r2scan": {"lattice_angstrom": [[11.27, -0.131, 0.483], [-0.131, 11.277, -0.064], [0.483, -0.064, 11.232]], "sites_fractional": [["O", 0.1623, 0.7992, 0.8379], ["Zr", 0.3466, 0.5613, 0.0041], ["O", 0.3381, 0.7779, 0.6968], ["O", 0.6658, 0.0909, 0.3072], ["Zr", 0.2126, 0.4361, 0.2685], ["O", 0.9069, 0.139, 0.7951], ["O", 0.8143, 0.785, 0.5316], ["Zr", 0.2751, 0.4193, 0.5631], ["O", 0.9626, 0.6388, 0.929], ["O", 0.2573, 0.2531, 0.2494], ["Nb", 0.7555, 0.821, 0.3653], ["O", 0.2806, 0.6027, 0.5694], ["O", 0.0404, 0.3678, 0.2575], ["O", 0.2277, 0.9658, 0.0006], ["O", 0.4246, 0.3285, 0.5952], ["Nb", 0.2017, 0.7072, 0.464], ["Nb", 0.5913, 0.1099, 0.1584], ["Nb", 0.044, 0.1682, 0.6911], ["O", 0.602, 0.8548, 0.4117], ["Nb", 0.2195, 0.6647, 0.7549], ["O", 0.0626, 0.8117, 0.45], ["O", 0.3253, 0.8115, 0.4325], ["O", 0.7693, 0.6629, 0.3275], ["Nb", 0.151, 0.3995, 0.8809], ["O", 0.0077, 0.1504, 0.1047], ["O", 0.5784, 0.9463, 0.0818], ["O", 0.1936, 0.0703, 0.7271], ["O", 0.8291, 0.2951, 0.9924], ["O", 0.2901, 0.3826, 0.9436], ["O", 0.403, 0.1387, 0.4174], ["O", 0.8147, 0.3309, 0.2231], ["O", 0.5914, 0.4533, 0.6914], ["Nb", 0.0417, 0.6211, 0.0748], ["O", 0.1487, 0.4036, 0.4455], ["O", 0.2009, 0.2619, 0.6182], ["O", 0.9233, 0.934, 0.0082], ["O", 0.647, 0.4507, 0.136], ["O", 0.0969, 0.2541, 0.8398], ["O", 0.14, 0.0037, 0.2553], ["O", 0.2124, 0.6105, 0.3371], ["Zr", 0.0398, 0.9835, 0.4287], ["Nb", 0.4933, 0.411, 0.2683], ["Nb", 0.938, 0.6819, 0.5865], ["O", 0.3826, 0.7305, 0.0475], ["O", 0.4783, 0.1535, 0.706], ["O", 0.3836, 0.5978, 0.8115], ["Zr", 0.4024, 0.9049, 0.0426], ["O", 0.9095, 0.5602, 0.1686], ["Nb", 0.8258, 0.6549, 0.8497], ["Zr", 0.2814, 0.9332, 0.7907], ["O", 0.7578, 0.5007, 0.9], ["O", 0.3883, 0.4709, 0.1602], ["O", 0.4073, 0.0449, 0.1826], ["O", 0.1779, 0.4801, 0.7281], ["O", 0.7515, 0.0302, 0.5788], ["O", 0.8691, 0.5712, 0.6926], ["O", 0.0984, 0.7052, 0.6392], ["Zr", 0.465, 0.8321, 0.5498], ["Nb", 0.647, 0.3977, 0.9745], ["O", 0.6635, 0.6939, 0.7765], ["O", 0.8804, 0.7889, 0.7485], ["O", 0.5792, 0.8738, 0.6664], ["Nb", 0.2912, 0.1106, 0.3069], ["O", 0.6627, 0.274, 0.8112], ["O", 0.7281, 0.9741, 0.8666], ["O", 0.6706, 0.2395, 0.5262], ["O", 0.5965, 0.2207, 0.0273], ["Nb", 0.7634, 0.117, 0.4383], ["O", 0.9879, 0.5705, 0.4762], ["O", 0.3655, 0.4218, 0.3858], ["O", 0.429, 0.9373, 0.8771], ["O", 0.7507, 0.083, 0.0788], ["O", 0.5181, 0.6571, 0.5766], ["O", 0.6046, 0.4922, 0.3534], ["Zr", 0.3339, 0.1423, 0.5921], ["O", 0.5234, 0.2543, 0.2444], ["Nb", 0.945, 0.299, 0.1139], ["O", 0.8146, 0.4448, 0.4191], ["Zr", 0.9733, 0.37, 0.4463], ["O", 0.1828, 0.5489, 0.1288], ["O", 0.1823, 0.5915, 0.9217], ["O", 0.8654, 0.9646, 0.3745], ["O", 0.9773, 0.2904, 0.6055], ["O", 0.7443, 0.7475, 0.977], ["Zr", 0.0746, 0.9669, 0.0931], ["Nb", 0.539, 0.6034, 0.7234], ["Zr", 0.7607, 0.1549, 0.9018], ["Nb", 0.7669, 0.4941, 0.2789], ["O", 0.0619, 0.7778, 0.1191], ["Nb", 0.7616, 0.9021, 0.0375], ["O", 0.5168, 0.48, 0.9444], ["O", 0.0006, 0.0353, 0.5954], ["O", 0.764, 0.8586, 0.1982], ["O", 0.3712, 0.9719, 0.6156], ["O", 0.1936, 0.0784, 0.4561], ["Nb", 0.574, 0.2809, 0.6645], ["O", 0.9083, 0.1928, 0.4067], ["Zr", 0.7406, 0.8947, 0.6981], ["O", 0.0338, 0.4194, 0.0162]]}, "run_times": ["r²SCAN and HSE06 on the channel's crystal in our DFT code (8 atoms): 8 s on 16 vCPUs (Intel Xeon).", "melt and quench of the insulator on the channel with PET-MAD, 10 runs (279 atoms): 775 to 1,324 s each on 16 vCPUs (AMD EPYC, Intel Xeon).", "r²SCAN relaxation of the stack in our DFT code, 10 runs (375 atoms): 200 to 402 s each on 16 vCPUs (AMD EPYC, Intel Xeon).", "melt, quench and vibrations of the glass with PET-MAD, on its energy's gradient, 6 runs (99 atoms): 1,923 to 4,288 s each on 4 vCPUs (AMD EPYC, Intel Xeon).", "r²SCAN relaxation of the glass in our DFT code, 6 runs (99 atoms): 137 to 793 s each on 16 vCPUs (AMD EPYC).", "levels of the glass in our DFT code, once with HSE06 and twice with dielectric-dependent PBE0, 6 runs (99 atoms): 227 to 463 s each on 16 vCPUs (AMD EPYC)."]}